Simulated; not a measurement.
{"formula": "LiI", "space_group": "Fm-3m", "property": "the elastic constants, and the bulk, shear and Young's moduli, in a hybrid", "method": {"name": "small strains in a hybrid, starting from the crystal as relaxed in r²SCANh", "program": "dft", "run_in": "r²SCANh", "as_run": ["The DFT code strained the relaxed crystal in r²SCANh. Its stresses are corrected for a coarse k-mesh by runs of r²SCAN."], "in_general": "The crystal is strained slightly along each independent direction, in the hybrid that relaxed it and its own magnetic order. Each cell's atoms are relaxed on a coarse k-mesh, and r²SCAN's change of stress on a fine one corrects for that, except in a magnetic or correlated insulator, or where a strain nearly closes r²SCAN's gap. The moduli are Hill's means at 0 K. The DFT code relaxes the crystal and each strained cell's atoms, and gives the stresses. Our own scripts combine them and fit the constants."}, "notes": ["The DFT code strained the relaxed crystal in r²SCANh. Its stresses are corrected for a coarse k-mesh by runs of r²SCAN."], "structure": {"cell": {"a": 6.019}, "sites": [["Li", "4a", 0, 0, 0], ["I", "4b", 0.5, 0.5, 0.5]], "relaxed_in": "r²SCANh", "starting_structure": "a measured one from the Crystallography Open Database"}, "values": {"bulk_modulus_in_GPa": 21, "shear_modulus_in_GPa": 14, "Young's_modulus_in_GPa": 33}, "notes_on_the_results": {"notes": ["Elastic constants in GPa (atoms relaxed under strains of about 1%): C₁₁ = 35.2, C₁₂ = 13.3, C₄₄ = 15.6.", "A polycrystal, by Hill's mean: bulk modulus 20.6 GPa, shear modulus 13.5 GPa, Young's modulus 33.3 GPa, Poisson's ratio 0.23.", "Held at the hybrid's lattice and not its own, and with its atoms relaxed, r²SCAN gives a bulk modulus of 20.9 GPa and a shear modulus of 13.6 GPa."]}, "run_times": {"this_calculation": ["r²SCAN relaxation in a fixed cell for the elastic constants, 3 runs (2 atoms, 7×7×7 k-mesh, 1 step): 1 to 2 s each on 4 vCPUs (AMD EPYC), summing to 5 s.", "r²SCANh relaxation in a fixed cell for the elastic constants, 2 runs (2 atoms, 4×4×4 k-mesh, 1 step): 4 to 5 s each on 16 vCPUs (AMD EPYC).", "r²SCAN single point for the elastic constants, 4 runs (2 atoms): from 1 s (4×4×4 k-mesh) to 1 s (7×7×7 k-mesh) on 4 vCPUs (AMD EPYC), summing to 4 s.", "Together these used 3.0 vCPU-minutes."]}}